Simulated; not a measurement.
{"formula": "FeCr3(PO4)6", "space_group": "P1", "property": "electric field gradients and quadrupole couplings", "method": {"name": "r²SCAN+U (U = 2.5 eV on Fe and 1 eV on Cr)", "program": "dft", "known_error": "In our tests on 74 crystals, none a known magnet or with a U, 83 quadrupole couplings lay typically 10% from the measured ones, but small ones can be far off, and in four salts with nearly degenerate d orbitals Fe's Mössbauer splittings were mostly 1.6 to 3 times too large."}, "notes": ["The gradients are for atoms at rest. Vzz is the tensor's principal value of largest size. A coupling is the size of eQVzz/h, for the isotope's tabulated quadrupole moment Q (Stone, IAEA, INDC(NDS)-0833, 2021). A site's number counts its element's sites in the structure's order.", "The gradients are those of the magnetic state, whose order, uneven filling of the orbitals or slight distortion can give a site a gradient or an asymmetry that the structure's symmetry forbids. Where it makes a site's atoms differ, the largest is given. An NQR line leaves out the hyperfine field of that order, which would split it.", "The remaining notes are on the crystal's structure and ground state.", "r²SCAN+U can choose the wrong magnetic order, or give one to a crystal that really has none.", "With a U, an order of the d orbitals can distort a crystal far more than it really does."], "caution": "Some of these results are doubtful; see the notes after them.", "structure": {"cell": {"a": 8.216, "b": 8.237, "c": 8.579, "alpha": 61.45, "beta": 61.65, "gamma": 60.1}, "sites": [["Fe", "1a", 0, 0, 0], ["Cr", "1a", 0.2842, 0.2867, 0.1416], ["Cr", "1a", 0.5063, 0.5013, 0.4925], ["Cr", "1a", 0.7776, 0.7836, 0.6574], ["P", "1a", 0.1123, 0.6648, 0.8248], ["P", "1a", 0.1742, 0.6121, 0.3243], ["P", "1a", 0.3978, 0.1098, 0.8247], ["P", "1a", 0.6116, 0.8908, 0.3224], ["P", "1a", 0.667, 0.398, 0.8265], ["P", "1a", 0.8909, 0.1767, 0.3216], ["O", "1a", 0.0139, 0.6375, 0.5069], ["O", "1a", 0.0981, 0.16, 0.2911], ["O", "1a", 0.1172, 0.4736, 0.9871], ["O", "1a", 0.1315, 0.8225, 0.8502], ["O", "1a", 0.164, 0.456, 0.2831], ["O", "1a", 0.1701, 0.8031, 0.1629], ["O", "1a", 0.1952, 0.1333, 0.8456], ["O", "1a", 0.2662, 0.6273, 0.642], ["O", "1a", 0.38, 0.5314, 0.3463], ["O", "1a", 0.4107, 0.1269, 0.989], ["O", "1a", 0.4596, 0.0983, 0.2891], ["O", "1a", 0.4665, 0.4177, 0.9806], ["O", "1a", 0.4701, 0.2608, 0.6415], ["O", "1a", 0.53, 0.7454, 0.3455], ["O", "1a", 0.5456, 0.9027, 0.813], ["O", "1a", 0.6343, 0.4669, 0.6386], ["O", "1a", 0.6434, 0.8355, 0.5089], ["O", "1a", 0.7385, 0.5456, 0.8112], ["O", "1a", 0.7443, 0.3818, 0.3438], ["O", "1a", 0.8083, 0.8611, 0.1696], ["O", "1a", 0.8171, 0.1912, 0.8548], ["O", "1a", 0.8344, 0.0187, 0.5038], ["O", "1a", 0.8707, 0.1695, 0.1591], ["O", "1a", 0.9089, 0.7426, 0.7975]], "relaxed_in": "r²SCAN+U (U = 2.5 eV on Fe and 1 eV on Cr)", "starting_structure": "a calculated one from the Alexandria database"}, "values": {"sites": {"Fe": {"Vzz_1e21_V_per_m2": 0.65, "asymmetry": 0.47}, "Cr1": {"Vzz_1e21_V_per_m2": -5.73, "asymmetry": 0.67, "isotope": "53Cr", "quadrupole_coupling_size_MHz": 20.8, "highest_NQR_line_MHz": 11.2}, "Cr2": {"Vzz_1e21_V_per_m2": -2.08, "asymmetry": 0.7, "isotope": "53Cr", "quadrupole_coupling_size_MHz": 7.53, "highest_NQR_line_MHz": 4.06}, "Cr3": {"Vzz_1e21_V_per_m2": 4.15, "asymmetry": 0.28, "isotope": "53Cr", "quadrupole_coupling_size_MHz": 15.0, "highest_NQR_line_MHz": 7.62}, "P1": {"Vzz_1e21_V_per_m2": 2.84, "asymmetry": 0.95}, "P2": {"Vzz_1e21_V_per_m2": 1.79, "asymmetry": 0.62}, "P3": {"Vzz_1e21_V_per_m2": -2.24, "asymmetry": 0.72}, "P4": {"Vzz_1e21_V_per_m2": 2.55, "asymmetry": 0.87}, "P5": {"Vzz_1e21_V_per_m2": 2.36, "asymmetry": 0.84}, "P6": {"Vzz_1e21_V_per_m2": 1.89, "asymmetry": 0.8}, "O1": {"Vzz_1e21_V_per_m2": 10.5, "asymmetry": 0.32, "Vzz_axis": "towards a neighbouring P", "isotope": "17O", "quadrupole_coupling_size_MHz": 6.49, "highest_NQR_line_MHz": 1.91}, "O2": {"Vzz_1e21_V_per_m2": 9.42, "asymmetry": 0.21, "Vzz_axis": "at 13° to its shortest bond (to P)", "isotope": "17O", "quadrupole_coupling_size_MHz": 5.83, "highest_NQR_line_MHz": 1.73}, "O3": {"Vzz_1e21_V_per_m2": 9.75, "asymmetry": 0.42, "Vzz_axis": "at 16° to its shortest bond (to P)", "isotope": "17O", "quadrupole_coupling_size_MHz": 6.04, "highest_NQR_line_MHz": 1.75}, "O4": {"Vzz_1e21_V_per_m2": 9.19, "asymmetry": 0.3, "Vzz_axis": "towards a neighbouring P", "isotope": "17O", "quadrupole_coupling_size_MHz": 5.69, "highest_NQR_line_MHz": 1.68}, "O5": {"Vzz_1e21_V_per_m2": 9.45, "asymmetry": 0.16, "Vzz_axis": "towards a neighbouring P", "isotope": "17O", "quadrupole_coupling_size_MHz": 5.85, "highest_NQR_line_MHz": 1.75}, "O6": {"Vzz_1e21_V_per_m2": 8.35, "asymmetry": 0.93, "Vzz_axis": "at 21° to its shortest bond (to P)", "isotope": "17O", "quadrupole_coupling_size_MHz": 5.17, "highest_NQR_line_MHz": 1.38}, "O7": {"Vzz_1e21_V_per_m2": 8.95, "asymmetry": 0.35, "Vzz_axis": "at 13° to its shortest bond (to P)", "isotope": "17O", "quadrupole_coupling_size_MHz": 5.54, "highest_NQR_line_MHz": 1.62}, "O8": {"Vzz_1e21_V_per_m2": 9.85, "asymmetry": 0.29, "Vzz_axis": "towards a neighbouring P", "isotope": "17O", "quadrupole_coupling_size_MHz": 6.1, "highest_NQR_line_MHz": 1.8}, "O9": {"Vzz_1e21_V_per_m2": 7.83, "asymmetry": 0.61, "Vzz_axis": "at 13° to its shortest bond (to P)", "isotope": "17O", "quadrupole_coupling_size_MHz": 4.85, "highest_NQR_line_MHz": 1.37}, "O10": {"Vzz_1e21_V_per_m2": 9.63, "asymmetry": 0.28, "Vzz_axis": "at 14° to its shortest bond (to P)", "isotope": "17O", "quadrupole_coupling_size_MHz": 5.96, "highest_NQR_line_MHz": 1.76}, "O11": {"Vzz_1e21_V_per_m2": 9.88, "asymmetry": 0.17, "Vzz_axis": "at 14° to its shortest bond (to P)", "isotope": "17O", "quadrupole_coupling_size_MHz": 6.12, "highest_NQR_line_MHz": 1.82}, "O12": {"Vzz_1e21_V_per_m2": 9.73, "asymmetry": 0.39, "Vzz_axis": "at 13° to its shortest bond (to P)", "isotope": "17O", "quadrupole_coupling_size_MHz": 6.02, "highest_NQR_line_MHz": 1.76}, "O13": {"Vzz_1e21_V_per_m2": 9.81, "asymmetry": 0.35, "Vzz_axis": "towards a neighbouring P", "isotope": "17O", "quadrupole_coupling_size_MHz": 6.07, "highest_NQR_line_MHz": 1.78}, "O14": {"Vzz_1e21_V_per_m2": 9.1, "asymmetry": 0.15, "Vzz_axis": "at 13° to its shortest bond (to P)", "isotope": "17O", "quadrupole_coupling_size_MHz": 5.63, "highest_NQR_line_MHz": 1.68}, "O15": {"Vzz_1e21_V_per_m2": 9.39, "asymmetry": 0.09, "Vzz_axis": "at 16° to its shortest bond (to P)", "isotope": "17O", "quadrupole_coupling_size_MHz": 5.81, "highest_NQR_line_MHz": 1.74}, "O16": {"Vzz_1e21_V_per_m2": 9.39, "asymmetry": 0.17, "Vzz_axis": "towards a neighbouring P", "isotope": "17O", "quadrupole_coupling_size_MHz": 5.81, "highest_NQR_line_MHz": 1.73}, "O17": {"Vzz_1e21_V_per_m2": 9.4, "asymmetry": 0.22, "Vzz_axis": "towards a neighbouring P", "isotope": "17O", "quadrupole_coupling_size_MHz": 5.82, "highest_NQR_line_MHz": 1.73}, "O18": {"Vzz_1e21_V_per_m2": 10.3, "asymmetry": 0.53, "Vzz_axis": "at 17° to its shortest bond (to P)", "isotope": "17O", "quadrupole_coupling_size_MHz": 6.35, "highest_NQR_line_MHz": 1.82}, "O19": {"Vzz_1e21_V_per_m2": 8.5, "asymmetry": 0.21, "Vzz_axis": "at 14° to its shortest bond (to P)", "isotope": "17O", "quadrupole_coupling_size_MHz": 5.26, "highest_NQR_line_MHz": 1.57}, "O20": {"Vzz_1e21_V_per_m2": 8.49, "asymmetry": 0.48, "Vzz_axis": "at 15° to its shortest bond (to P)", "isotope": "17O", "quadrupole_coupling_size_MHz": 5.25, "highest_NQR_line_MHz": 1.51}, "O21": {"Vzz_1e21_V_per_m2": 9.25, "asymmetry": 0.46, "Vzz_axis": "at 13° to its shortest bond (to P)", "isotope": "17O", "quadrupole_coupling_size_MHz": 5.73, "highest_NQR_line_MHz": 1.65}, "O22": {"Vzz_1e21_V_per_m2": 10.4, "asymmetry": 0.17, "Vzz_axis": "towards a neighbouring P", "isotope": "17O", "quadrupole_coupling_size_MHz": 6.45, "highest_NQR_line_MHz": 1.92}, "O23": {"Vzz_1e21_V_per_m2": 8.64, "asymmetry": 0.6, "Vzz_axis": "at 15° to its shortest bond (to P)", "isotope": "17O", "quadrupole_coupling_size_MHz": 5.35, "highest_NQR_line_MHz": 1.51}, "O24": {"Vzz_1e21_V_per_m2": 8.77, "asymmetry": 0.06, "Vzz_axis": "at 14° to its shortest bond (to P)", "isotope": "17O", "quadrupole_coupling_size_MHz": 5.43, "highest_NQR_line_MHz": 1.63}}}, "ground_state": {"method": "r²SCAN+U", "program": "dft", "energy_above_hull_meV_per_atom": 94, "magnetic_order": "ferromagnetic"}, "notes_on_the_results": {"notes": ["By Löwdin's projections, O1's p orbital along the axis of Vzz holds 1.53 electrons, and the two across it 1.75 each on average; O18's p orbital along the axis of Vzz holds 1.51 electrons, and the two across it 1.73 each on average; O22's p orbital along the axis of Vzz holds 1.53 electrons, and the two across it 1.75 each on average. These counts move charge from anions to cations, so they compare only between sites with like neighbours, and to about 0.03 electron. In our tests such counts followed large changes of a gradient, but not always those of about 10%.", "At Fe, Cr1, Cr2, Cr3, P1, P2, P3, P4, P5 and P6, a coarser mesh of k-points may change the gradient by up to a quarter, or by 0.04 × 10²¹ V/m² where it is small.", "Where the asymmetry is near 1, Vzz's sign and axis say little.", "The remaining notes are on the crystal's structure and ground state.", "The crystal's relaxation began in space group R3 with 34 atoms in the primitive cell, and didn't keep that symmetry.", "The electrons with a U may settle in several states, and this is the lowest that a search found in this cell.", "The crystal comes out as a metal with its U, which suits insulators: a U favours moments, and an order of charges or orbitals that would open a gap can be missed."]}, "run_times": {"this_property": ["r²SCAN+U single point with electric field gradients, 2 runs (34 atoms, spin-polarised): 3.9 min (5×5×5 k-mesh) and 7.8 min (294 k-points) on 16 vCPUs (AMD EPYC).", "r²SCAN+U single point (34 atoms, 6×6×6 k-mesh, spin-polarised): 7.8 min on 16 vCPUs (AMD EPYC).", "Together these used 5.2 vCPU-hours."]}}